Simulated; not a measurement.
{"formula": "NbB", "space_group": "Cmcm", "property": "vacancy", "of": {"defect": "B vacancy", "charge": 0}, "method": {"name": "r²SCAN supercell, relaxed in a fixed cell", "program": "dft", "known_error": "In 25 pure metals the vacancy's energy was 0.3 eV from the measured one on average and up to 1.1 eV off; no alloy or metallic compound was checked, and of magnetic compounds only two oxides, whose O vacancies were 0.3 and 0.9 eV too high."}, "notes": ["It is in a supercell of 60 atoms that repeats every 9.3 Å.", "In the compound the chemical potential of B is at most its element's, and wherever it is lower, the vacancy costs less by as much."], "structure": {"cell": {"a": 3.299, "b": 8.744, "c": 3.166}, "sites": [["Nb", "4c", 0, 0.1453, 0.25], ["B", "4c", 0, 0.4417, 0.25]], "relaxed_in": "r²SCAN", "starting_structure": "a measured one from the Crystallography Open Database"}, "values": {"formation_energy_with_its_atom_put_in_its_element_eV": 3.1, "the_same_with_no_atom_moved_eV": 3.22, "element_as": "α-rhombohedral B (space group R-3m)", "change_of_net_moment_muB": 0.0}, "ground_state": {"method": "r²SCAN", "program": "dft", "energy_above_hull_meV_per_atom": 0, "magnetic_order": "none"}, "notes_on_the_results": {"notes": ["Relaxing moves the nearest atoms: 2 B by 0.08 Å outwards on average.", "A learned potential (PET-OMat) gave DFT its first guess, and found no other low minimum by pushing the atoms around this vacancy."]}, "run_times": {"this_property": ["The learned potential PET-OMat, relaxations of a supercell with a vacancy (59 atoms, 1 defect position): 24 s on 16 vCPUs (Intel Xeon).", "r²SCAN relaxation in a fixed cell, 2 runs (3×3×3 k-mesh): 2.4 min (60 atoms, 3 steps) and 3.2 min (59 atoms, 5 steps) on 16 vCPUs (AMD EPYC).", "r²SCAN single point, 5 runs: from 8 s (4 atoms, 3,150 k-points) to 3.9 min (59 atoms, 3×3×3 k-mesh, spin-polarised) on 16 vCPUs (AMD EPYC), summing to 10 min.", "r²SCAN single point (4 atoms, 405 k-points): 2 s on 4 vCPUs (AMD EPYC).", "Together these used 4.3 vCPU-hours.", "Its runs, timed or not, include those on the perfect crystal, but not any shared ones behind its element's energy."]}}